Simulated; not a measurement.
{"formula": "Dy4Si3S12", "space_group": "P2_1/c", "property": "effective masses", "method": {"name": "r²SCAN without spin–orbit coupling or phonons, as the bare bands' conductivity masses, averaged over each edge's carriers at 300 K", "program": "Our DFT code and BoltzTraP2 26.3.1"}, "notes": ["A carrier's mass is the harmonic mean over directions.", "The distance to the next band is the least at one k-point, among the states within 0.1 eV of the edge.", "A density-of-states mass gives the effective density of states at 300 K, and can lie under the conductivity mass where a band isn't parabolic.", "Real 4f levels, which are left out, can lie within the gap, and then take the place of a band edge.", "Spin–orbit coupling splits a degenerate valence top, and can make the holes' density-of-states mass lighter.", "Coordinates of k are in the reciprocal axes of the conventional cell.", "The remaining notes are on the crystal's structure and ground state.", "Dy is calculated as trivalent, with its 4f electrons held in the core, so their moment and levels are left out. Its PAW file is pslibrary's, regenerated with an added f projector that was set by agreement with VASP.", "The gap in r²SCAN is usually too narrow, but the 4f levels that are left out, above all Pr's and Tb's, can really lie inside a wide gap, and make the real one narrower still."], "caution": "Some of these results are doubtful; see the notes after them.", "structure": {"cell": {"a": 9.871, "b": 11.021, "c": 17.142, "beta": 110.85}, "sites": [["Dy", "4e", 0.0163, 0.0175, 0.1254], ["Dy", "4e", 0.1047, 0.6255, 0.1335], ["Dy", "4e", 0.3153, 0.6504, 0.9411], ["Dy", "4e", 0.4701, 0.2372, 0.2898], ["Si", "4e", 0.0252, 0.2155, 0.7331], ["Si", "4e", 0.2576, 0.6192, 0.56], ["Si", "4e", 0.3988, 0.0514, 0.6183], ["S", "4e", 0.0657, 0.543, 0.8138], ["S", "4e", 0.097, 0.742, 0.4869], ["S", "4e", 0.106, 0.2117, 0.8641], ["S", "4e", 0.1575, 0.6644, 0.3136], ["S", "4e", 0.1832, 0.0557, 0.0265], ["S", "4e", 0.1887, 0.22, 0.1918], ["S", "4e", 0.1919, 0.0242, 0.5256], ["S", "4e", 0.2647, 0.6526, 0.684], ["S", "4e", 0.3816, 0.5241, 0.2293], ["S", "4e", 0.4463, 0.064, 0.4064], ["S", "4e", 0.4592, 0.6572, 0.553], ["S", "4e", 0.4789, 0.2282, 0.6279]], "relaxed_in": "r²SCAN", "starting_structure": "a measured one from the Crystallography Open Database"}, "values": {"electron_mass_mₑ": 2.6, "electron_masses_by_direction_mₑ": {"along b": 1.8, "at 7° from the normal to the bc plane": 3.0, "at 7° from c": 3.8}, "electron_density_of_states_mass_mₑ": 2.1, "effective_density_of_conduction_states_at_300_K_per_cm3": 7.7e+19, "conduction_bottom_at": "Γ", "distance_to_the_next_conduction_band_eV": 0.0, "hole_mass_mₑ": 3.3, "hole_masses_by_direction_mₑ": {"along b": 1.7, "along a": 3.6, "normal to the ab plane": 22}, "hole_density_of_states_mass_mₑ": 4.2, "effective_density_of_valence_states_at_300_K_per_cm3": 2.2e+20, "valence_top_at": "zone-boundary point k = (0, 0.5, 0)", "distance_to_the_next_valence_band_eV": 0.0}, "ground_state": {"method": "r²SCAN", "program": "our DFT code", "energy_above_hull_meV_per_atom": 0, "magnetic_order_without_4f_moments": "none"}, "notes_on_the_results": {"notes": ["Two bands meet at the valence top, to within 5 meV.", "The remaining notes are on the crystal's structure and ground state.", "Learned potentials relaxed some other structures of this formula and put them higher, and DFT didn't calculate them, so one may still be lower."], "on_the_method": {"known_error": "We have no test on bands as narrow as its holes', whose masses depend strongly on the functional, and whose real carriers often hop as small polarons."}}, "run_times": {"this_property": ["Our DFT code, r²SCAN single point with band energies, 5 runs (76 atoms, 6 k-points): from 32 s (bands at 14 k-points) to 18 min (bands at 320 k-points) on 16 vCPUs (Intel Xeon), summing to 43 min.", "BoltzTraP2, band interpolation and Boltzmann transport (76 atoms, 17 bands, 206 irreducible k-points): 3 s on 4 vCPUs (AMD EPYC).", "Together these used 11 vCPU-hours."]}}